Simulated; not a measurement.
{"material": "amorphous SiO₂/largely crystalline HfO₂ with an oxide layer of 50% Sr and 50% Ta", "family": "dipole layers between amorphous silica and largely crystalline hafnia", "design": {"dopant": "Ta", "codopant": "Sr", "share": 50}, "added_cations_1e14_per_cm2": {"Sr": 3.63, "Ta": 3.63}, "method": "Learned potentials made this structure. NEP89 quenched the two films, and PET-MAD relaxed them, and then, with every mass set to 25 u, melted the middle of the stack at 5000 K, held it at 3200 K for 4.5 ps, cooled it to 1400 K in 9 ps and then to 100 K, and relaxed it. r²SCAN at 500 eV (PAW, Γ point, dipole correction) then relaxed it for up to 12 steps, towards 0.12 eV/Å. Atoms tagged 0 stayed where the potentials put them, and those tagged 2 moved as one body. The undoped stacks' and crystalline oxides' values were calculated beforehand in the DFT code, with the same PAW files. A threshold shift is the vacuum step of a blank, which is the same stack with a layer of HfO₂, less this stack's.", "check_against_measurements": "This method missed its check: for six elements, differences between mean shifts were 0.32 V off, where 0.25 was allowed and predicting no change gives 0.44. That supports a large change's direction, and not its size. The other quantities are unchecked. Measured with Sr alone, in other stacks: the most negative of five caps of unknown dose (Kirsch et al., Applied Physics Letters, 2008), whose shifts were 0.25 to 0.6 V in size (Sivasubramani et al., VLSI Symposium 2007).", "limits": "There is no silicon channel, gate metal or fixed charge, and the layer was put at the interface by hand. The potentials have no explicit long-range electrostatics. PET-MAD's energies favour large dipoles more than r²SCAN's do, so it probably exaggerates differences between layers. The slab's free faces can set its gap. The melt's height is fixed by an assumed volume for each oxide, which the added thickness mostly repeats.", "note": "This is one small glass. Its step scatters from glass to glass by 0.6 to 1.2 V, depending on the layer, so only the mean of many is a prediction. A state's shares are as the DFT code divides it among the atoms, and another division would give other shares.", "zero_of_the_shifts": "The blank only adds HfO₂ to HfO₂, which should shift nothing, yet its vacuum step lies 0.26 ± 0.05 V from that of the stack with no layer, for an unknown cause. So the zero of these shifts is unsure by about that much, and those from the blank were mostly more negative than the measured ones.", "threshold_shift_of_all_cells_V": {"mean": -0.627, "standard_error": 0.074, "cells": 128, "mean_from_the_stack_with_no_layer": -0.362}, "r2SCAN": {"vacuum_step_hafnia_less_silica_eV": -2.469, "slab_gap_eV": 3.017, "highest_filled_state_shares": {"Si": 0.04, "O": 0.96, "Hf": 0.0, "Sr": 0.0, "Ta": 0.0}, "lowest_empty_state_shares": {"Si": 0.0, "O": 0.36, "Hf": 0.13, "Sr": 0.0, "Ta": 0.51}, "threshold_shift_V": 0.989, "largest_force_left_eV_per_angstrom": 0.105, "dopants": {"Sr": {"effective_coordination_number": 5.68, "oxygen_bond_angstrom": 2.545, "share_of_its_oxygens_on_Si": 0.56, "share_of_its_oxygens_on_Hf": 0.5}, "Ta": {"effective_coordination_number": 4.92, "oxygen_bond_angstrom": 1.944, "share_of_its_oxygens_on_Si": 0.36, "share_of_its_oxygens_on_Hf": 0.59}}, "Si_O_Si_bridges": 41, "oxygens_on_one_Si": 15, "O_O_bonds": 0}, "structure_from_the_learned_potentials": {"cell_angstrom": [10.5, 10.5, 29.0], "elements": "Si O Si O O O O O O Si O O Si O O O Si O O O Si O O O Si O O O O O Si O Si Si Si Si Si Si O O O O O Si Si O O O Si O O Si O Si Si O O Si O Si O O O O Si O O O O O Si O O Hf O O O O O O O O Hf Hf O Hf O O Hf O O O O O O O O O Hf Hf Hf Hf Hf Hf Hf O Hf O O O O O Hf Hf Hf Hf O O O Hf O O O Hf O O O Hf O O O O O Hf Hf O O O O Hf O Hf O O Sr O O O O O O O O O Ta Ta O O Sr O O O Sr Ta Sr Ta", "tags": "0010100110000100011111110000010100001110001101101101011001100100011011102112212211121121212121122212121112211112112122112222112222121221121212211111111111111111111111", "positions_angstrom": [[4.132, 8.754, 5.72], [2.688, 8.373, 5.018], [10.217, 6.848, 13.292], [7.721, 10.191, 6.081], [8.094, 6.61, 18.326], [3.812, 10.216, 6.328], [1.936, 1.716, 5.838], [10.308, 3.033, 12.609], [5.489, 8.393, 16.721], [5.612, 3.394, 6.432], [0.353, 2.418, 7.928], [10.269, 0.332, 6.434], [8.254, 7.881, 8.255], [9.4, 2.789, 10.142], [8.756, 3.938, 7.69], [3.432, 5.638, 8.138], [9.342, 2.672, 8.521], [4.843, 10.121, 8.855], [3.758, 6.622, 11.938], [5.706, 1.676, 9.787], [5.107, 7.483, 12.182], [9.134, 6.658, 12.116], [9.999, 5.858, 14.564], [1.77, 6.236, 10.062], [0.407, 1.832, 6.39], [3.043, 1.366, 8.107], [9.001, 9.326, 8.238], [4.945, 4.82, 6.008], [0.233, 7.231, 5.339], [1.217, 6.803, 12.669], [9.237, 6.753, 5.778], [3.334, 8.067, 9.485], [8.638, 3.799, 6.063], [2.546, 6.866, 8.763], [3.883, 5.871, 6.583], [1.753, 7.31, 5.865], [2.265, 5.991, 11.634], [6.283, 4.008, 12.153], [5.638, 2.58, 12.52], [9.83, 2.774, 5.562], [2.514, 5.866, 5.688], [5.71, 3.415, 8.036], [6.52, 6.807, 11.718], [9.777, 8.908, 15.519], [7.04, 8.724, 5.862], [7.886, 3.974, 12.024], [8.359, 1.538, 20.254], [8.46, 1.379, 8.043], [5.255, 3.229, 9.598], [10.037, 8.362, 13.951], [4.424, 7.41, 6.608], [3.977, 7.653, 16.539], [5.634, 8.903, 5.058], [7.95, 7.472, 11.356], [8.987, 2.823, 11.782], [9.16, 6.843, 7.401], [8.917, 5.226, 5.35], [4.152, 1.116, 9.365], [8.094, 7.359, 9.752], [3.354, 1.25, 6.539], [6.888, 8.104, 7.383], [2.23, 4.473, 12.045], [7.098, 3.296, 5.766], [4.581, 2.198, 6.027], [8.854, 0.055, 7.193], [3.276, 0.225, 10.534], [8.252, 1.416, 12.255], [1.863, 7.658, 7.485], [5.332, 7.84, 13.748], [5.526, 6.428, 18.782], [4.115, 9.337, 10.046], [8.114, 7.74, 5.115], [9.116, 1.531, 23.928], [1.178, 8.785, 18.321], [0.305, 4.467, 16.664], [6.307, 1.529, 23.978], [9.117, 5.034, 23.926], [4.505, 1.51, 18.63], [1.377, 3.28, 22.166], [3.872, 8.53, 23.929], [7.879, 8.3, 20.303], [2.12, 1.779, 16.011], [3.744, 10.402, 19.679], [10.411, 10.278, 23.555], [2.651, 10.067, 18.133], [3.836, 3.187, 19.801], [3.867, 1.536, 23.924], [2.858, 5.162, 20.132], [7.744, 1.531, 22.455], [7.968, 5.085, 20.335], [3.908, 6.779, 21.969], [3.398, 8.675, 15.468], [9.123, 8.532, 23.928], [8.111, 9.012, 11.849], [0.664, 8.944, 16.354], [3.864, 5.034, 23.93], [6.306, 5.029, 23.979], [3.902, 3.287, 21.969], [9.249, 5.878, 16.485], [5.161, 6.78, 23.555], [4.327, 1.751, 13.667], [2.496, 5.032, 22.453], [9.218, 3.358, 19.883], [3.897, 6.984, 19.812], [6.706, 4.762, 18.427], [6.627, 3.281, 22.165], [10.414, 6.78, 23.55], [4.887, 0.852, 15.582], [0.439, 2.95, 18.993], [0.008, 10.444, 18.598], [2.75, 1.541, 20.427], [9.153, 3.279, 21.971], [3.865, 2.191, 16.758], [1.213, 4.688, 18.426], [7.744, 5.031, 22.454], [6.688, 8.28, 18.454], [9.156, 10.279, 21.971], [1.057, 5.031, 23.976], [4.19, 3.42, 14.98], [8.982, 10.13, 19.782], [1.057, 1.53, 23.982], [6.313, 8.532, 23.98], [6.63, 10.28, 22.163], [5.156, 3.281, 23.553], [7.705, 9.93, 18.284], [2.504, 1.846, 13.18], [6.632, 6.782, 22.168], [5.164, 10.279, 23.553], [1.38, 10.281, 22.166], [3.907, 10.277, 21.972], [3.036, 7.333, 17.872], [9.157, 6.782, 21.968], [5.559, 3.744, 16.998], [2.499, 8.532, 22.455], [2.493, 1.531, 22.456], [10.34, 8.349, 19.944], [7.249, 5.384, 16.09], [1.383, 6.782, 22.161], [5.661, 3.783, 19.735], [10.407, 3.279, 23.555], [8.474, 3.836, 18.065], [7.748, 8.531, 22.456], [1.063, 8.529, 23.978], [5.112, 8.829, 19.597], [10.433, 1.678, 16.916], [8.776, 7.859, 16.184], [5.015, 8.818, 11.276], [10.478, 5.156, 20.115], [5.756, 4.371, 10.639], [9.472, 10.457, 15.069], [2.951, 3.686, 18.01], [0.026, 0.008, 12.478], [0.145, 6.628, 18.117], [2.592, 8.518, 20.259], [5.526, 4.849, 15.377], [9.361, 6.705, 19.839], [4.319, 6.169, 15.892], [4.271, 10.242, 13.414], [1.605, 2.332, 10.971], [5.931, 4.9, 13.512], [7.029, 9.973, 14.251], [3.691, 2.84, 9.847], [1.82, 10.109, 14.12], [5.336, 9.492, 14.759], [1.4, 3.824, 14.206], [8.83, 10.317, 13.036]]}, "structure_after_r2SCAN": {"cell_angstrom": [10.5, 10.5, 29.0], "elements": "Si O Si O O O O O O Si O O Si O O O Si O O O Si O O O Si O O O O O Si O Si Si Si Si Si Si O O O O O Si Si O O O Si O O Si O Si Si O O Si O Si O O O O Si O O O O O Si O O Hf O O O O O O O O Hf Hf O Hf O O Hf O O O O O O O O O Hf Hf Hf Hf Hf Hf Hf O Hf O O O O O Hf Hf Hf Hf O O O Hf O O O Hf O O O Hf O O O O O Hf Hf O O O O Hf O Hf O O Sr O O O O O O O O O Ta Ta O O Sr O O O Sr Ta Sr Ta", "tags": "0010100110000100011111110000010100001110001101101101011001100100011011102112212211121121212121122212121112211112112122112222112222121221121212211111111111111111111111", "positions_angstrom": [[4.132, 8.754, 5.72], [2.688, 8.373, 5.018], [10.229, 6.75, 13.159], [7.721, 10.191, 6.081], [7.962, 6.528, 18.109], [3.812, 10.216, 6.328], [1.936, 1.716, 5.838], [10.331, 2.904, 12.592], [5.345, 8.276, 16.531], [5.612, 3.394, 6.432], [0.353, 2.418, 7.928], [10.269, 0.332, 6.434], [8.254, 7.881, 8.255], [9.412, 2.779, 10.136], [8.756, 3.938, 7.69], [3.432, 5.638, 8.138], [9.342, 2.672, 8.521], [4.857, 10.069, 8.782], [3.781, 6.538, 11.834], [5.753, 1.605, 9.719], [5.143, 7.372, 12.078], [9.197, 6.549, 11.949], [9.938, 5.771, 14.416], [1.736, 6.215, 10.026], [0.407, 1.832, 6.39], [3.043, 1.366, 8.107], [9.001, 9.326, 8.238], [4.945, 4.82, 6.008], [0.233, 7.231, 5.339], [1.26, 6.694, 12.636], [9.237, 6.753, 5.778], [3.305, 8.058, 9.506], [8.638, 3.799, 6.063], [2.546, 6.866, 8.763], [3.883, 5.871, 6.583], [1.753, 7.31, 5.865], [2.283, 5.913, 11.556], [6.327, 3.932, 12.087], [5.71, 2.491, 12.43], [9.83, 2.774, 5.562], [2.514, 5.866, 5.688], [5.71, 3.415, 8.036], [6.558, 6.663, 11.685], [9.744, 8.792, 15.336], [7.04, 8.724, 5.862], [7.934, 3.925, 12.062], [8.202, 1.447, 20.013], [8.46, 1.379, 8.043], [5.294, 3.16, 9.573], [10.022, 8.269, 13.779], [4.424, 7.41, 6.608], [3.827, 7.563, 16.305], [5.634, 8.903, 5.058], [7.96, 7.358, 11.288], [9.005, 2.755, 11.765], [9.16, 6.843, 7.401], [8.917, 5.226, 5.35], [4.19, 1.063, 9.329], [8.058, 7.274, 9.699], [3.354, 1.25, 6.539], [6.888, 8.104, 7.383], [2.25, 4.387, 11.926], [7.098, 3.296, 5.766], [4.581, 2.198, 6.027], [8.854, 0.055, 7.193], [3.362, 0.165, 10.521], [8.224, 1.356, 12.167], [1.863, 7.658, 7.485], [5.331, 7.723, 13.651], [5.384, 6.325, 18.572], [4.176, 9.288, 9.998], [8.114, 7.74, 5.115], [8.95, 1.443, 23.685], [1.048, 8.701, 18.137], [0.189, 4.356, 16.479], [6.142, 1.44, 23.736], [8.951, 4.945, 23.683], [4.391, 1.416, 18.429], [1.212, 3.192, 21.924], [3.707, 8.441, 23.686], [7.717, 8.211, 20.072], [2.005, 1.682, 15.805], [3.612, 10.329, 19.45], [10.246, 10.19, 23.312], [2.514, 9.995, 17.921], [3.699, 3.097, 19.568], [3.702, 1.448, 23.681], [2.699, 5.071, 19.903], [7.579, 1.442, 22.213], [7.814, 4.996, 20.097], [3.743, 6.691, 21.727], [3.289, 8.592, 15.232], [8.957, 8.443, 23.686], [8.083, 8.896, 11.778], [0.624, 8.773, 16.165], [3.699, 4.945, 23.687], [6.14, 4.941, 23.737], [3.736, 3.198, 21.727], [9.135, 5.775, 16.286], [4.996, 6.692, 23.312], [4.319, 1.632, 13.455], [2.33, 4.943, 22.211], [9.076, 3.261, 19.646], [3.75, 6.907, 19.572], [6.574, 4.67, 18.212], [6.462, 3.192, 21.923], [10.248, 6.692, 23.308], [4.798, 0.748, 15.409], [0.305, 2.847, 18.794], [-0.171, 10.346, 18.324], [2.596, 1.451, 20.188], [8.988, 3.191, 21.729], [3.752, 2.08, 16.542], [1.087, 4.586, 18.236], [7.578, 4.942, 22.212], [6.54, 8.17, 18.255], [8.99, 10.19, 21.728], [0.892, 4.942, 23.734], [4.092, 3.301, 14.781], [8.816, 10.047, 19.521], [0.891, 1.441, 23.74], [6.148, 8.443, 23.738], [6.465, 10.191, 21.92], [4.991, 3.192, 23.31], [7.524, 9.836, 18.051], [2.504, 1.743, 12.984], [6.466, 6.693, 21.926], [4.998, 10.19, 23.311], [1.215, 10.192, 21.924], [3.741, 10.189, 21.729], [2.901, 7.267, 17.653], [8.991, 6.693, 21.726], [5.438, 3.632, 16.804], [2.334, 8.443, 22.212], [2.328, 1.442, 22.213], [10.176, 8.278, 19.729], [7.102, 5.311, 15.936], [1.218, 6.694, 21.918], [5.523, 3.682, 19.508], [10.242, 3.191, 23.312], [8.346, 3.738, 17.836], [7.583, 8.442, 22.214], [0.898, 8.44, 23.735], [4.954, 8.72, 19.392], [10.288, 1.641, 16.662], [8.709, 7.765, 15.985], [5.129, 8.701, 11.157], [10.325, 5.055, 19.915], [5.844, 4.303, 10.578], [9.469, 10.354, 14.903], [2.824, 3.594, 17.783], [-0.011, -0.087, 12.28], [0.012, 6.523, 17.93], [2.423, 8.428, 20.025], [5.383, 4.763, 15.214], [9.227, 6.614, 19.616], [4.127, 6.059, 15.698], [4.284, 10.128, 13.228], [1.585, 2.29, 10.804], [5.863, 4.828, 13.391], [7.011, 9.888, 14.149], [3.747, 2.773, 9.874], [1.783, 10.054, 13.919], [5.312, 9.398, 14.608], [1.453, 3.746, 14.09], [8.817, 10.237, 12.893]]}, "run_times": ["melt and quench of 2 cells with the learned potential PET-MAD, 64 runs (166 atoms): 3,141 to 6,192 s each on 4 vCPUs (AMD EPYC).", "r²SCAN relaxation, 128 runs (166 atoms): 117 to 1,399 s each on 16 vCPUs (AMD EPYC, Intel Xeon).", "HSE06 single point, 4 runs (166 atoms): 472 to 750 s each on 16 vCPUs (AMD EPYC, Intel Xeon)."]}